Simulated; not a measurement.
{"formula": "Rb2Zn2SbAs", "space_group": "P-6m2", "property": "relaxed structure and formation energy", "method": {"name": "r²SCAN+rVV10", "program": "dft"}, "notes": ["A learned potential took the relaxation's first steps, and DFT finished it. No distortion of lower symmetry was looked for, except any that an order of spins or orbitals brings, so the crystal may be unstable against one.", "The values with spin–orbit coupling rest on a further run, with no atom moved. All the others leave it out.", "The hull is built from a list of measured and predicted phases of these elements, in the same method. Most of those were relaxed by a learned potential and then loosely by DFT, which in a few left the potential's cell as it was.", "A label such as Zn1 counts that element's sites, in the structure's order.", "The formation energy is relative to bcc Rb, hcp Zn, rhombohedral Sb and grey As.", "Our list of phases has no other structure of this formula, so none was compared."], "caution": "Some of these results are doubtful; see the notes after them.", "structure": {"cell": {"a": 4.39, "c": 10.944}, "sites": [["Rb", "2g", 0, 0, 0.2422], ["Zn", "1c", "1/3", "2/3", 0], ["Zn", "1f", "2/3", "1/3", 0.5], ["Sb", "1d", "1/3", "2/3", 0.5], ["As", "1e", "2/3", "1/3", 0]], "relaxed_in": "r²SCAN+rVV10", "before_relaxation": {"source": "a calculated one from the Open Quantum Materials Database", "space_group": "P-6m2", "cell": {"a": 4.462, "c": 11.177}, "sites": [["Rb", "2g", 0, 0, 0.2428], ["Zn", "1c", "1/3", "2/3", 0], ["Zn", "1f", "2/3", "1/3", 0.5], ["Sb", "1d", "1/3", "2/3", 0.5], ["As", "1e", "2/3", "1/3", 0]]}}, "values": {"formation_energy_eV_per_atom": -0.503, "energy_above_hull_meV_per_atom": 27, "cohesive_energy_eV_per_atom": 2.32, "band_gap_eV": 0.0, "states_at_fermi_level_per_eV_per_atom": 0.009, "unenhanced_sommerfeld_coefficient_mJ_per_K2_per_mol_of_atoms": 0.02, "density_g_per_cm3": 4.53, "volume_Å3_per_atom": 30.44, "magnetic_order": "none", "formation_energy_with_spin_orbit_eV_per_atom": -0.504, "band_gap_with_spin_orbit_eV": 0.0, "states_at_fermi_level_with_spin_orbit_per_eV_per_atom": 0.008, "dimensions_of_bonding": 3, "is_polar": false, "nearest_neighbours_Å": {"Zn–As": 2.53, "Zn–Sb": 2.53, "Rb–As": 3.67}, "neighbours": {"Rb": "3 As at 3.67 Å, 6 Zn (3 at 3.67 and 3 at 3.79 Å) and 3 Sb at 3.79 Å", "Zn1": "3 As at 2.53 Å [ZnAs₃ trigonal plane]", "Zn2": "3 Sb at 2.53 Å [trigonal plane]", "Sb": "3 Zn at 2.53 Å and 6 Rb at 3.79 Å", "As": "3 Zn at 2.53 Å and 6 Rb at 3.67 Å [AsZn₃Rb₆ tricapped trigonal prism]"}, "lowest_mixture_of_other_formulas": [{"formula": "RbZnAs", "space_group": "P6_3/mmc", "share_of_atoms": 0.5, "formation_energy_eV_per_atom": -0.569, "structure_is_by_analogy": true}, {"formula": "RbZnSb", "space_group": "P6_3/mmc", "share_of_atoms": 0.5, "formation_energy_eV_per_atom": -0.491, "structure_is_by_analogy": true}], "energy_above_that_mixture_meV_per_atom": 27}, "notes_on_the_results": {"notes": ["The states at the Fermi level are averaged over about 0.1 eV. The mesh of k-points doesn't resolve so few, so they and the Sommerfeld coefficient are only rough.", "Through its 3 As, Zn1 shares corners with 6 Zn (Zn–As–Zn 120°). That count leaves out Rb and Sb.", "No lower state came from starting with parallel spins.", "Any gap is under 0.05 eV, as the valence and conduction bands touch or nearly do.", "With spin–orbit coupling any gap is at most 0.01 eV.", "Its bands, in r²SCAN+rVV10, touch or overlap only slightly, and that functional can close a real gap."], "on_the_method": {"known_error": "On compounds with a large volume per atom in our tests, it missed measured formation enthalpies by 0.06 eV per atom and volumes by 1.7% on average. Its competing phases and elements may have used any of our builds. Put on one zero, their energies agreed within 0.13 meV per atom in nine of ten, but about one magnetic run in fifty ended in another state."}}, "run_times": {"relaxation_and_ground_state": ["The learned potential PET-MAD, first guess at the structure, which DFT may not use (6 atoms): 10 s on 4 vCPUs (Intel Xeon).", "r²SCAN+rVV10 single point, 5 runs (6 atoms): from 15 s (54 k-points, spin-polarised) to 29 s (256 k-points, spin-polarised, light settings) on 4 vCPUs (Intel Xeon), summing to 98 s.", "r²SCAN+rVV10 relaxation (6 atoms, 324 k-points, 5 steps): 15 s on 16 vCPUs (Intel Xeon).", "r²SCAN+rVV10 single point with band energies, 2 runs (6 atoms, 324 k-points): 9 s (bands at 120 k-points) and 10 s (bands at 356 k-points) on 16 vCPUs.", "r²SCAN+rVV10 single point with band energies (6 atoms, 324 k-points, bands at 3 k-points): 20 s on 4 vCPUs (Intel Xeon).", "r²SCAN+rVV10 single point with density of states (6 atoms, 147 k-points, 1,176-point k-mesh for the density of states): 29 s on 4 vCPUs (Intel Xeon).", "r²SCAN+rVV10+SOC single point with density of states (6 atoms, 147 k-points, 1,176-point k-mesh for the density of states): 67 s on 16 vCPUs (Intel Xeon).", "r²SCAN+rVV10+SOC single point with band energies (6 atoms, 147 k-points, bands at 8 k-points): 5 s on 16 vCPUs (Intel Xeon).", "Together these used 39 vCPU-minutes."]}}